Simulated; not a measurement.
{"formula": "Sr2MnGe2O7", "space_group": "P-42_1m", "property": "surface energy and band edges", "of": {"face": "(1 1 0)", "terminations": ["GeO, with 2 O at 0.68 Å beneath it as cut", "Sr, with 2 O at 0.57 Å beneath it as cut"]}, "method": {"name": "r²SCAN+U (U = 1.7 eV on Mn) on a slab, with HSE06 for the band edges that are marked so", "program": "dft", "known_error": "Magnets with a gap are untested, and on ten faces of other crystals ionisation energies were on average 0.8 eV too low in r²SCAN and 0.4 eV off in HSE06, and up to 1.7 and 1.1 too low. No slab in those tests had a U."}, "notes": ["The slab was started in the crystal's magnetic order, and no other was tried at the face.", "The band edges are the crystal's own, and leave out the face's states in the gap, which either side may hold.", "The moments are sizes, for each element's outermost atoms, however deep those lie. Each is within a sphere whose radius is about 0.4 of its atom's shortest bond, so a change in that bond at the face changes the value by that alone.", "The cut isn't flat, but goes round some atoms.", "The cut breaks 11.2 Sr–O (2.57 to 2.85 Å), 3.2 Mn–O (2.03 Å) and 1.6 Ge–O (1.79 Å) bonds per nm², for the two new faces together.", "The slab's two sides differ, so its energy and stress are their means, and any pair of numbers is in the order of the terminations.", "With a U, the d or f electrons at a face may have several states, and no other was sought.", "The slab is bare and stoichiometric. A learned potential (PET-OMat) chose its cut and starting positions, from which r²SCAN+U relaxed it, with its middle held. A reconstruction may have been missed.", "The remaining notes are on the crystal's structure and ground state.", "In our tests on oxides of divalent Mn or Ni, the gap in r²SCAN with a U was mostly too narrow, by up to 1.8 eV.", "r²SCAN+U can choose the wrong magnetic order, or give one to a crystal that really has none."], "values": {"mean_surface_energy_J_per_m2": 1.03, "ionisation_energy_eV": [5.01, 4.51], "electron_affinity_eV": [2.52, 2.02], "ionisation_energy_hse06_eV": [5.53, 5.15], "electron_affinity_hse06_eV": [2.09, 1.7], "empty_surface_states_below_conduction_bottom_eV": 0.4, "mean_tensile_surface_stress_averaged_over_directions_N_per_m": -0.1, "outer_atoms_move_out_from_slab_middle_A": [{"O": -0.14, "Ge": -0.24}, {"Sr": -0.44}], "moment_within_spheres_of_topmost_atoms_μB": [{"Mn": 3.85}, {"Mn": 4.02}], "their_moment_within_spheres_in_the_crystal_μB": [{"Mn": 4.04}, {"Mn": 4.04}]}, "structure": {"cell": {"a": 8.294, "c": 5.32}, "sites": [["Sr", "4e", 0.1661, 0.6661, 0.4939], ["Mn", "2a", 0, 0, 0], ["Ge", "4e", 0.359, 0.859, 0.0565], ["O", "2c", 0, 0.5, 0.8127], ["O", "4e", 0.3614, 0.8614, 0.7327], ["O", "8f", 0.0806, 0.1843, 0.7835]], "relaxed_in": "r²SCAN+U (U = 1.7 eV on Mn)", "starting_structure": "a calculated one from the Materials Project", "slab": {"atoms": 72, "thickness_A": 17.6, "surface_cell": {"a": 5.32, "b": 11.73, "gamma": 90.0}}}, "ground_state": {"method": "r²SCAN+U", "program": "dft", "energy_above_hull_meV_per_atom": 0, "magnetic_order": "antiferromagnetic"}, "notes_on_the_results": {"notes": ["Another cut of this face gives 1.06 J/m²."]}, "run_times": {"this_property": ["The learned potential PET-OMat, first guess at the structure, which DFT may not use (24 atoms): 8 s on 4 vCPUs (AMD EPYC).", "The learned potential PET-OMat, screening and relaxations of candidate slabs, 4 runs: from 3.2 min (at most 96 atoms, 1 face) to 10 min (at most 96 atoms, 10 faces) on 16 vCPUs, summing to 23 min.", "r²SCAN+U relaxation in a fixed cell, 10 runs (spin-polarised, cell with vacuum): from 2.5 min (72 atoms, 4 k-points, 6 steps) to 11 min (144 atoms, 4 k-points, 8 steps) on 16 vCPUs, summing to 51 min.", "r²SCAN+U single point, 18 runs (spin-polarised): from 19 s (48 atoms, 18 k-points) to 6.4 min (120 atoms, 9 k-points, cell with vacuum) on 16 vCPUs, summing to 38 min.", "r²SCAN+U single point, 2 runs (24 atoms, spin-polarised): 46 s (36 k-points) and 90 s (40 k-points) on 4 vCPUs (Intel Xeon).", "r²SCAN+U single point with band energies, 5 runs (spin-polarised, cell with vacuum): from 3.5 min (72 atoms, 8 k-points, bands at 22 k-points) to 11 min (72 atoms, 12 k-points, bands at 29 k-points) on 16 vCPUs, summing to 42 min.", "r²SCAN+U single point with band energies (24 atoms, 36 k-points, bands at 1 k-point, spin-polarised): 46 s on 4 vCPUs (Intel Xeon).", "HSE06 single point with band energies (24 atoms, 36 k-points, bands at 1 k-point, spin-polarised): 92 s on 16 vCPUs (AMD EPYC).", "HSE06 single point, 4 runs (spin-polarised, cell with vacuum): from 1.9 min (48 atoms, 6 k-points) to 18 min (96 atoms, 4 k-points) on 16 vCPUs, summing to 32 min.", "Together these used 50 vCPU-hours.", "These runs were for 5 cuts of its faces together."]}}